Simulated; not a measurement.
{"formula": "Ba2Cu2Cd2S5", "space_group": "C2/m", "property": "point defect", "of": {"defect": "Cd on Ba's site"}, "method": {"name": "r²SCAN supercell at one k-point, searched from several starting structures in PBEsol, corrected for its size, and set against HSE06's band edges", "program": "VASP 6.6.1, with our DFT code for the band edges and the permittivity, and pydefect 0.10.1 for the correction", "known_error": "This sort of defect wasn't checked systematically, but donors' levels deeper than 0.1 eV were 0.4 eV from measured ones on average, and anion vacancies' 0.6 eV, and localised holes were up to 0.8 eV too deep; formation energies were 0.5 eV off for Schottky and Frenkel pairs, nearly all in halides, and a like calculation of neutral oxygen vacancies was 0.8 eV off."}, "notes": ["Charges from +2 to −2 were calculated, in a supercell of 55 atoms whose images lie 10.1 Å apart. There, at one mean-value k-point, away from Γ, VASP relaxed 19 defect structures with PBEsol, and then, with r²SCAN, the best at each charge that the defect held. A relaxation stops, often at its first step in the second functional, once it is predicted to gain under 4 meV more in the first or 8 meV in the second, and that gain is counted. One that runs out of steps may have up to 50 meV left. The size correction (after Kumagai and Oba) uses a static permittivity of 11.6 to 19.9 by axis.", "The remaining notes are on the crystal's structure and ground state.", "r²SCAN puts Cu's and Ag's filled d levels too high, so such a compound's gap is typically 0.6 to 1.1 eV too narrow, and can close."], "structure": {"cell": {"a": 14.717, "b": 4.102, "c": 9.204, "beta": 113.58}, "sites": [["Ba", "4i", 0.3298, 0, 0.8038], ["Cu", "4i", 0.3759, 0, 0.4533], ["Cd", "4i", 0.0503, 0, 0.7572], ["S", "2a", 0, 0, 0], ["S", "4i", 0.1285, 0, 0.4409], ["S", "4i", 0.3369, 0, 0.1852]], "relaxed_in": "r²SCAN", "starting_structure": "a calculated one from the Open Quantum Materials Database"}, "values": {"host_band_gap_eV": 2.19, "stable_charges": [1, 0, -1, -2], "transition_levels": [{"charges": "+1/0", "above_valence_band_eV": 0.19, "below_conduction_band_eV": 2.0}, {"charges": "0/-1", "above_valence_band_eV": 1.63, "below_conduction_band_eV": 0.56}, {"charges": "-1/-2", "above_valence_band_eV": 1.83, "below_conduction_band_eV": 0.37}], "formation_energy_with_fermi_level_at_valence_band_top_eV": {"+2": 1.84, "+1": 0.98, "0": 1.17, "-1": 2.8, "-2": 4.63}, "formation_energy_with_fermi_level_in_mid_gap_eV": 1.17, "growth_for_these_energies": {"favours_the_defect": "most", "chemical_potentials_from_elements_at_0_K_eV": {"Cd": -0.9, "Ba": -4.21}, "in_equilibrium_with": ["the phases into which the crystal would decompose, in its place", "solid CdS from the Materials Project", "solid Ba₂CdS₃ from the Materials Project"]}, "unpaired_electrons": {"+1": 1, "0": 0, "-1": 1, "-2": 0}, "capture_of_a_carrier": {"charge_before": -1, "captures": "hole", "zero_phonon_line_eV": 1.63, "relaxation_energy_eV": 0.57, "mean_phonon_energy_meV": 20, "huang_rhys_factor": 28.5, "classical_barrier_to_nonradiative_capture_eV": 0.49, "emission_peak_if_radiative_eV": 1.06, "emission_width_at_300_K_eV": 0.42}}, "ground_state": {"method": "r²SCAN", "program": "our DFT code", "energy_above_hull_meV_per_atom": 9, "magnetic_order": "none"}, "notes_on_the_results": {"notes": ["Aligned by the mean electrostatic potential, HSE06's valence-band top lies 0.61 eV below r²SCAN's, and its conduction-band bottom 0.09 eV above r²SCAN's, whose gap is 1.49 eV with the supercell's settings. Unless it is said below, a deep level stays put while those edges move, so its depth changes by that edge's shift.", "At the level (+1/0) the hole is localised on a single Cu (one with 3 S neighbours). Its energy is taken from the orbital that it empties, in the distorted cell with that orbital filled, since r²SCAN would spread it out, and moves with the valence-band top from r²SCAN to HSE06. In our tests holes that spread this far over their neighbours came out 0.2 to 0.3 eV too deep in a cell of the usual size.", "At a charge of 0, it has 3 S at 2.52 to 2.58 Å, where Ba had 8 S at 3.18 to 3.47 Å and 3 Cu at 3.55 to 3.64 Å (of which 3 Cu are now 4.43 to 4.51 Å away and 5 S are now 3.45 to 4.66 Å away), and lies 1.2 Å off the site. At a charge of −1, with one unpaired electron and 51% of the atoms' spin on one Cd, it has 3 S at 2.74 to 2.88 Å, where Ba had 8 S at 3.18 to 3.47 Å and 3 Cu at 3.55 to 3.64 Å (of which 3 Cu are now 4.09 to 4.17 Å away and 5 S are now 3.51 to 4.24 Å away), and lies 0.7 Å off the site. At a charge of −2, it has 8 S at 3.38 to 3.50 Å, 3 Cu at 3.58 Å, 2 Ba at 3.83 Å and 3 Cd at 3.91 to 3.99 Å, where Ba had 8 S at 3.18 to 3.47 Å, 3 Cu at 3.55 to 3.64 Å and 3 Cd at 3.96 to 4.01 Å. At a charge of +1 the defect has the localised hole. 44% of its orbital is on one Cu, with 15% on another Cu and 17% in all on two S nearby. The first Cu's 3 bonds to S, of 2.25 to 2.33 Å, shorten by 0.05 Å. Farther out, one Cd at 4.49 Å moves most, by 0.41 Å.", "These energies put the crystal 9 meV per atom above its competing phases of other formulas, which is within the functional's error, so it is taken as level with them, which narrows the chemical potentials' range or fixes them.", "At a charge of −1 the defect can capture a hole from the valence-band top, which frees 1.63 eV. The atoms then move, by 6.3 amu^½ Å in mass-weighted distance, and give 0.57 eV to phonons, so the emission peaks at 1.06 eV. Of that relaxation, 0.15 eV is the correction for the cell's size, mostly for the ions' polarisation beyond it. The motion and its forces are only those within the cell. By the forces that set off that motion, the phonons' mean energy is 20 meV, and so the Huang–Rhys factor is 28. That makes the band 0.25 eV wide at half its height in the cold, and 0.42 eV at 300 K. The two states' parabolas cross 0.49 eV up, which is the classical barrier to capture without light. Any error in HSE06's gap passes into these energies. Stiff modes rule the phonons' mean energy, so the Huang–Rhys factor is a lower bound. In our tests in GaN, this method's emission peaks were 0.15 to 0.9 eV too low.", "At a charge of +1 the hole is no deeper than so loose a carrier can come out too deep, so it may not be localised at all. The charge −1 is stable by only 0.10 eV, which is within this method's error, so it may not be stable at all. An electron that might trap itself beside it wasn't sought. Only the nearest neighbours are listed, so longer bonds may be left out."]}, "run_times": {"this_property": ["Our DFT code, r²SCAN single point (11 atoms, 36 k-points): 12 s on 4 vCPUs (Intel Xeon).", "Our DFT code, HSE06 single point with band energies (11 atoms, 60 k-points, bands at 5 k-points): 3.1 min on 16 vCPUs (Intel Xeon).", "Our DFT code, r²SCAN single point with band energies (11 atoms, 108 k-points, bands at 4 k-points): 21 s on 4 vCPUs (Intel Xeon).", "Our DFT code, r²SCAN DFPT Γ-point phonons, permittivity and Born charges with their ground state (11 atoms, 108 k-points, further k-points of its own for the field's response): 80 s on 16 vCPUs (AMD EPYC).", "pydefect, finite-size charge corrections, 26 runs: 2 to 5 s each on 4 vCPUs, summing to 68 s.", "Its runs, timed or not, include those on the perfect crystal, and any on an element, but not those behind its hull of competing phases."]}}